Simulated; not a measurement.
{"formula": "Ni3C", "space_group": "R-3c", "property": "vacancy", "of": {"defect": "Ni vacancy", "charge": 0}, "method": {"name": "r²SCAN supercell, relaxed in a fixed cell", "program": "dft", "known_error": "In 25 pure metals the vacancy's energy was 0.3 eV from the measured one on average and up to 1.1 eV off; no alloy or metallic compound was checked, and of magnetic compounds only two oxides, whose O vacancies were 0.3 and 0.9 eV too high."}, "notes": ["It is in a supercell of 96 atoms that repeats every 10.0 Å."], "caution": "Some of these results are doubtful; see the notes after them.", "structure": {"cell": {"a": 4.552, "c": 12.815}, "sites": [["Ni", "18e", 0.3274, 0, 0.25], ["C", "6b", 0, 0, 0]], "relaxed_in": "r²SCAN", "starting_structure": "a calculated one from the Materials Project"}, "values": {"formation_energy_with_its_atom_put_in_its_element_eV": 1.49, "the_same_with_no_atom_moved_eV": 1.6, "element_as": "ferromagnetic fcc Ni (space group Fm-3m)", "change_of_net_moment_muB": 0.0}, "ground_state": {"method": "r²SCAN", "program": "dft", "energy_above_hull_meV_per_atom": 76, "magnetic_order": "none"}, "notes_on_the_results": {"notes": ["Relaxing moves the nearest atoms: 2 C by under 0.01 Å on average.", "A learned potential (PET-OMat) gave DFT its first guess. It also pushed the atoms around this vacancy to look for other minima, and the lowest that it reached in that way led DFT to a higher form. Also relaxed: the same site from a pushed guess, 0.70 eV higher (its largest move is C's 1.02 Å and its shortest new contact is C–C at 1.44 Å). That comparison is only on the relaxation's coarser k-points.", "The crystal lies above a mixture that has elemental Ni, so Ni's chemical potential in it may be above the element's, which would raise the energy by as much."]}, "run_times": {"this_property": ["The learned potential PET-OMat, relaxations of a supercell with a vacancy (95 atoms, 1 defect position): 39 s on 16 vCPUs (AMD EPYC).", "r²SCAN relaxation in a fixed cell, 3 runs (3×3×3 k-mesh, 4 steps): from 3.5 min (96 atoms) to 3.9 min (95 atoms) on 16 vCPUs (AMD EPYC), summing to 11 min.", "r²SCAN single point, 7 runs: from 42 s (8 atoms, 2,160 k-points) to 13 min (95 atoms, 180 k-points) on 16 vCPUs (AMD EPYC), summing to 38 min.", "r²SCAN single point (8 atoms, 324 k-points): 13 s on 4 vCPUs (AMD EPYC).", "Together these used 13 vCPU-hours.", "Its runs, timed or not, include those on the perfect crystal, but not any shared ones behind its element's energy."]}}